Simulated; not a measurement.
{"formula": "Zr3Ru2In", "space_group": "P4/mmm", "property": "plasma frequency and Fermi velocity", "method": {"name": "r²SCAN", "program": "The DFT code and BoltzTraP2 26.3.1", "known_error": "In our tests on 28 metals, its plasma frequencies missed the measured ones by 13% in the median and were mostly too high, most of all in the magnets Fe and FeSn, at 1.7 and 2.6 times the measured."}, "notes": ["BoltzTraP2 interpolated the bands from 424 irreducible k-points. The sums over the Fermi surface are at 300 K, without spin–orbit coupling. The plasma frequency is Drude's, unscreened. All electrons are taken to have one mean free path λ, which isn't calculated. Correlations that make electrons heavier are left out."], "structure": {"cell": {"a": 3.218, "c": 11.005}, "sites": [["Zr", "1a", 0, 0, 0], ["Zr", "2g", 0, 0, 0.2993], ["Ru", "2h", 0.5, 0.5, 0.149], ["In", "1d", 0.5, 0.5, 0.5]], "relaxed_in": "r²SCAN", "starting_structure": "a calculated one from the Alexandria database"}, "values": {"plasma_frequency_eV": 3.22, "rms_fermi_velocity_1e5_m_per_s": 4.35, "resistivity_times_mean_free_path_1e-16_ohm_m2": 22.0, "lowest_plasma_frequency_eV": 3.08, "highest_plasma_frequency_eV": 3.47, "resistivity_times_mean_free_path_along_best_axis_1e-16_ohm_m2": 18.4, "resistivity_times_mean_free_path_along_worst_axis_1e-16_ohm_m2": 24.5}, "ground_state": {"method": "r²SCAN", "program": "dft", "energy_above_hull_meV_per_atom": 56, "magnetic_order": "none"}, "notes_on_the_results": {"notes": ["The plasma frequency is 3.08 eV in the ab plane and 3.47 along c, with a root mean square of 3.22. On their own k-mesh, these sums have 0.40 states per eV and atom at the Fermi level.", "The resistivity times λ is 24.5 × 10⁻¹⁶ Ω m² in the ab plane and 18.4 along c, with a harmonic mean of 22.0."]}, "run_times": {"this_property": ["r²SCAN single point with band energies, 2 runs (6 atoms, 392 k-points): 12 s (bands at 72 k-points) and 17 s (bands at 180 k-points) on 4 vCPUs (Intel Xeon).", "r²SCAN single point with band energies, 3 runs (6 atoms, 392 k-points): from 7 s (bands at 320 k-points) to 8 s (bands at 424 k-points) on 16 vCPUs (Intel Xeon), summing to 23 s.", "BoltzTraP2, band interpolation and Boltzmann transport, 3 runs (6 atoms, 5 bands): from 3 s (72 irreducible k-points) to 4 s (424 irreducible k-points) on 4 vCPUs (AMD EPYC), summing to 10 s.", "Together these used 8.7 vCPU-minutes."]}}